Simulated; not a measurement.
{"formula": "SrBi2IrO6", "space_group": "P2_1/c", "property": "relaxed structure and formation energy", "method": {"name": "r²SCAN", "program": "The DFT code, and the DFT code for spin–orbit coupling, in r²SCAN's locally collinear form", "known_error": "On oxides and halides in our tests, it missed measured formation enthalpies by 0.07 eV per atom and volumes by 1% on average. Its competing phases and elements may have used one too. Put on one zero, their energies agreed within 0.13 meV per atom in nine of ten, but about one magnetic run in fifty ended in another state."}, "notes": ["A learned potential took the relaxation's first steps, and DFT finished it. No distortion of lower symmetry was looked for, except any that an order of spins or orbitals brings, so the crystal may be unstable against one.", "The values with spin–orbit coupling rest on a further run, with no atom moved and the spins started along c. All the others leave it out. In our tests on four compounds of Pb, formation energies lay 0.12 eV per atom below measured enthalpies on average without the coupling, and 0.03 below with it.", "The hull is built from a list of measured and predicted phases of these elements, in the same method. Most of those were relaxed by a learned potential and then loosely by DFT, which in a few left the potential's cell as it was.", "In our tests the cohesive energies of 22 transition metals missed by 0.4 eV per atom on average, and a compound carries its elements' errors in proportion.", "Without spin–orbit coupling, which lowers free atoms of Tl, Pb, Bi and Po, the cohesive energy is too high.", "A label such as O1 counts that element's sites, in the structure's order.", "The formation energy is relative to fcc Sr (ferromagnetic in r²SCAN, unlike the real metal; the moments lower that metal by about 8 meV per Sr atom), rhombohedral Bi, fcc Ir and O₂ molecules.", "Our list of phases has no other structure of this formula, so none was compared.", "Its gap is called direct or indirect in the zone of the magnetic cell, which is twice as large as the crystal's primitive cell and folds its bands.", "The magnetic orders were compared without spin–orbit coupling, which is strong on Ir, and can change which is lowest.", "r²SCAN can choose the wrong magnetic order, or give one to a crystal that really has none."], "caution": "Some of these results are doubtful; see the notes after them.", "values": {"formation_energy_eV_per_atom": -1.518, "energy_above_hull_meV_per_atom": 65, "cohesive_energy_eV_per_atom": 4.57, "band_gap_eV": 0.36, "gap_is_direct": false, "least_direct_gap_eV": 0.38, "density_g_per_cm3": 8.9, "volume_Å3_per_atom": 14.81, "magnetic_order": "antiferromagnetic", "kind_of_order_is_decided_in_this_method": true, "net_moment_μB_per_formula_unit": 0.0, "formation_energy_with_spin_orbit_eV_per_atom": -1.453, "band_gap_with_spin_orbit_eV": 0.33, "dimensions_of_bonding": 3, "is_polar": false, "nearest_neighbours_Å": {"Ir–O": 2.0, "Bi–O": 2.24, "Sr–O": 2.46}, "neighbours": {"Sr": "6 O (2 at 2.46, 2 at 2.49 and 2 at 2.60 Å)", "Bi": "6 O (5 at 2.24 to 2.40 and 1 at 2.77 Å)", "Ir": "6 O (4 at 2.00 and 2 at 2.05 Å) [IrO₆ octahedron, angles 82 to 98°]", "O1": "1 Ir at 2.00 Å, 2 Bi at 2.39 and 2.40 Å and 1 Sr at 2.49 Å", "O2": "1 Ir at 2.05 Å, 2 Bi at 2.26 and 2.34 Å and 1 Sr at 2.46 Å", "O3": "1 Ir at 2.00 Å, 2 Bi at 2.24 and 2.77 Å and 1 Sr at 2.60 Å"}, "shortest_distances_of_other_pairs_Å": {"Bi–Ir": 3.3, "Sr–Bi": 3.35, "Bi–Bi": 3.65}, "lowest_mixture_of_other_formulas": [{"formula": "SrBi2O4", "space_group": "C2/m", "share_of_atoms": 0.7, "formation_energy_eV_per_atom": -1.855, "structure_is_from": "the Materials Project"}, {"formula": "IrO2", "space_group": "P4_2/mnm", "share_of_atoms": 0.3, "formation_energy_eV_per_atom": -0.949, "structure_is_from": "the Materials Project"}], "energy_above_that_mixture_meV_per_atom": 65}, "structure": {"cell": {"a": 5.643, "b": 6.397, "c": 9.87, "beta": 123.76}, "sites": [["Sr", "2a", 0, 0, 0], ["Bi", "4e", 0.2244, 0.0568, 0.7179], ["Ir", "2d", 0.5, 0, 0.5], ["O", "4e", 0.1673, 0.0954, 0.2843], ["O", "4e", 0.1916, 0.6494, 0.0125], ["O", "4e", 0.4109, 0.2315, 0.6014]], "relaxed_in": "r²SCAN", "before_relaxation": {"source": "a calculated one from the Alexandria database", "space_group": "P2_1/c", "cell": {"a": 5.692, "b": 6.384, "c": 10.013, "beta": 123.74}, "sites": [["Sr", "2a", 0, 0, 0], ["Bi", "4e", 0.2255, 0.0515, 0.7186], ["Ir", "2d", 0.5, 0, 0.5], ["O", "4e", 0.1602, 0.0957, 0.2848], ["O", "4e", 0.1964, 0.6505, 0.015], ["O", "4e", 0.4187, 0.2387, 0.6018]]}}, "notes_on_the_results": {"notes": ["Through its 6 O, Sr shares faces with 2 Bi, and corners with 6 Bi and 6 Ir. Through its 6 O, Bi shares a face with 1 Sr, edges with 1 Bi and 2 Ir, and corners with 3 Sr, 4 Bi (Bi–O–Bi 116 to 130°) and 2 Ir. Through its 6 O, Ir shares edges with 4 Bi, and corners with 6 Sr and 4 Bi.", "Spin–orbit coupling changes the gap by at most a third, and on average narrows the direct gaps by under a third of the least one, so the bands are taken not to be inverted by it.", "Without a U, the gap in r²SCAN of a compound with moments on an open d shell can be several times too narrow.", "The two runs' gaps are 0.33 eV with the coupling and 0.37 eV without it. The gap with the coupling is given as it stands, so its difference from the ground state's own gap includes the change of PAW data. With the coupling, single spins ended up to 15° from their starting order and axis, so its changes include that. The spins' common axis was held where it started, and another may be lower in energy.", "With spin–orbit coupling, Ir's spin density can point many ways within each atom, and r²SCAN has no unique form for that. The run with it takes the locally collinear form, which follows the spin's direction at each point. The gap and Ir's spin can depend strongly on that choice, and on the code. The projected form, which is the DFT code's default and takes only the spin along one axis, tends to give narrower gaps, and the multicollinear form wider ones. None is known to be the most accurate. We haven't tested this form's energies or densities of states against another code."]}, "run_times": {"relaxation_and_ground_state": ["The learned potential PET-MAD, first guess at the structure, which DFT may not use (20 atoms): 13 s on 4 vCPUs (Intel Xeon).", "r²SCAN single point, 2 runs (20 atoms): 8 s (72 k-points, light settings) and 15 s (36 k-points, spin-polarised) on 4 vCPUs (AMD EPYC).", "r²SCAN single point, 16 runs (spin-polarised): from 10 s (20 atoms, 72 k-points, light settings) to 32 s (40 atoms, 36 k-points, light settings) on 16 vCPUs (AMD EPYC), summing to 5.2 min.", "r²SCAN relaxation (20 atoms, 72 k-points, spin-polarised, 8 steps): 29 s on 16 vCPUs (AMD EPYC).", "r²SCAN single point with band energies, 3 runs (40 atoms, 72 k-points, spin-polarised): from 41 s (bands at 32 k-points) to 1.8 min (bands at 101 k-points) on 16 vCPUs (AMD EPYC), summing to 3.2 min.", "r²SCAN single point with band energies (40 atoms, 24 k-points, bands at 16 k-points, spin-polarised): 22 s on 16 vCPUs (Intel Xeon).", "r²SCAN+SOC single point with band energies (40 atoms, 24 k-points, bands at 16 k-points, with a search for the band edges over many further k-points): 8.8 min on 16 vCPUs (Intel Xeon).", "Together these used 4.9 vCPU-hours."]}}